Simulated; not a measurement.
{"title": "A matched pair for the selective deposition of Mo: Mo(MeCp)(CO)₂(NO), with SiMe₃(NMe₂) as the inhibitor, on TiN(100) and on SiO₂", "precursor": "Mo(MeCp)(CO)₂(NO) [dicarbonyl(methylcyclopentadienyl)(nitrosyl)molybdenum]", "inhibitor": "SiMe₃(NMe₂) [(dimethylamino)trimethylsilane]", "co-reactant": "H₂ [hydrogen]", "series": ["Selective deposition: each precursor, after SiMe₃(NMe₂) [(dimethylamino)trimethylsilane], on two surfaces. The first is bare TiN(100), and the second is amorphous SiO₂ with 4.1 OH per nm²", "Selective deposition: Mo(MeCp)(CO)₂(NO) [dicarbonyl(methylcyclopentadienyl)(nitrosyl)molybdenum], after each inhibitor, on two surfaces. The first is bare TiN(100), and the second is amorphous SiO₂ with 4.1 OH per nm²"], "method": "Plane-wave PAW DFT, on periodic slabs. Learned potentials quenched any glass and proposed the poses and paths, and r²SCAN+rVV10 refined the lowest, so it gives the structures, bond lengths and charges. The other functionals' energies are single points on those structures, with hybrids only where the slab has a gap. A lower pose or path may exist, and only a few sorts of first reaction were searched. On a layer those were up to three sorts at what is left of the surface, and one attack on the inhibitor.", "known_errors": "Such calculations failed our test of whether they predict a measured selectivity. A kinetic rule, which we fixed beforehand, turned their energies into a call of growth on one surface, on the other, or with no selectivity. It was right for 22 of 50 published cases (44%), where always saying “no selectivity” is right for 25. Of the 25 selective cases it got 6 and had 3 backwards, and it called 9 of the other 25 selective. Where all the functionals agreed it was right for 19 of 38. On 24 further cases it got 11, as does that same guess. This tests the slabs, the energies and that rule together, and says nothing of any one energy's accuracy. The simpler comparisons of rates that are given here weren't tested themselves, and neither they nor the methods' agreement should be read as a forecast of whether or where a film grows. Each surface is one small, ideal patch, which is taken to stay as it is. A rate is that of the most reactive site that was found, however scarce, so a face with few such sites can seem as reactive as one with many. Steps, grain boundaries, dirt, later reactions, the precursor's decomposition in the gas and the growth of nuclei are left out, so a ratio of first steps' rates isn't a film's selectivity. This method's transition states missed our check against measurements: r²SCAN+rVV10 put 18 of 19, mostly of small molecules on silicon and metals, lower against the gas than experiments do, and was off by 0.38 eV on average (76% of their mean size, or 3.7 decades in a rate at 250 °C), and rev-vdW-DF2 by 0.30 eV (59%). A second check judged r²SCAN+rVV10's mean errors by pass marks that we fixed beforehand. Its measurements are mostly of small molecules, and its desorptions mostly of weakly bound ones, near 200 K. The 55 free-energy barriers to desorption from metals were 22% off, mostly too high, which passes, but is no better than guessing one value for all (rev-vdW-DF2 was 30% off, mostly too low, and misses). Without Au and Ag r²SCAN+rVV10's error is 32%, which would miss. The 31 on bare oxides and graphite were 18% off, which passes (rev-vdW-DF2 was 29% off, and misses). The 20 prefactors of desorption were 1.5 decades off, mostly too high, which only just passes, but is no better than guessing one value for all. The 16 free-energy barriers to a first reaction on metals were 26% off, mostly too low, which misses (rev-vdW-DF2 was 26% off, mostly too low, and misses). The 14 free-energy barriers to a layer's decomposition on metals were 51% off, mostly too high, which misses, and is no better than guessing one value for all (rev-vdW-DF2 was 50% off, and misses). The worst was four times too high, in a perfect layer that left its fragments no free site, and 3 more layers gave no value. The 10 chances that a precursor reacts at a collision were 4.2 decades off, too high in 8, which misses, and is no better than guessing one value for all (rev-vdW-DF2 was 4.0 decades off, too high in 8, and misses). About half of those references are our estimates from the dose that saturates a face, whereas the calculation is for its best site. The 12 chances that H₂ or CH₄ reacts at a collision with a metal were 1.6 decades off, too high in 12, which passes (rev-vdW-DF2 was 1.0 decades off, too high in 10, and passes). The 43 full layers' densities were 27% off, which misses. On metals the outcome was right for 42 of 43 molecules that react on heating, and 18 of 27 that leave whole, which misses. Another 5 of its slowest cases hadn't ended. No rate was checked for a precursor of Mo, Ru or Hf, on a native oxide, or for any precursor on a layer. The SiO₂ slab isn't in its lowest form. The values here count from the slab as it was prepared, unless they say otherwise.", "definitions": "Energies are electronic ones, in eV, with no zero-point term. A binding energy, a top and a reaction energy count from the surface and the molecule apart, and are negative where they lie lower. A reaction's top is its highest saddle, or what stands in for one, and its products may lie higher still. Its barrier is that top above the whole molecule's bound state, as it's given. No barrier was searched between that state and the gas or a path's start, so the desorption barrier is taken as the binding's size. A reaction's values are those of the site where its path was followed, and its product may lie lower at another. A table of the fastest reaction's rates takes each method's own fastest at each temperature. But on a layer each reaction's way in from the gas was followed too, and gives the top where it's the harder step. A layer's loss counts from the intact layer, with any co-reactant apart. It's that of one of the better-held molecules, so a weaker one may go sooner, and the last ones later. A method that has no value for it is given r²SCAN+rVV10's in the fates. Those and the uptakes are a freshly dosed layer's, before any co-reactant. A star marks what is bound to the surface, and ·H a molecule or ligand that has taken up a hydrogen.", "rates": {"about": "Rates are by transition-state theory, from each named method's energies on r²SCAN+rVV10's structures, with a value for each temperature. The spread is the range of the methods' logarithms. rev-vdW-DF2 and optB88-vdW are close kin, so their agreement shows little. Gases are ideal, with their translation, rigid rotation, symmetry number and spin. Calculated vibrations are r²SCAN+rVV10's harmonic ones, of the whole molecule and of the surface's light atoms that it engages. A small imaginary one counts as real, and any under 50 cm⁻¹ is raised to that. Estimated vibrations come from a rule of ours, which turns a gas's rigid motions into soft vibrations and is fitted to calculated ones, so their prefactors are only typical ones. On 919 calculated states, most of them outside that fit, it misses the free energy's thermal part by 12% on average (about 13-fold in a rate at 280 °C), and by far more with bulky ligands, so it's shifted to match a like calculated state where there is one. For a bulky precursor that is bonded or reacting on an insulator's layer, that shift instead comes from fits of ours to how tightly its structure is held, made on about 4,000 calculated states. With each face left out in turn, they miss those states' thermal part by 5% on average (about threefold in a rate at 250 °C). They're less sure in the most crowded states, and at a top that is no saddle. Every site is taken to cover 0.2 nm², to match the calculated one, to ignore its neighbours and to trap each molecule that strikes it while it's empty. Desorption follows from that by detailed balance. “At once” marks a constant over kT/h, about 10¹³ s⁻¹, where this theory fails and no spread is given. A reaction's rate is how fast an unreacted site is converted for good, if that were its only reaction. A product can fall back until its by-product leaves, or until a further step uses it up, which is assumed to take a second. Only the time that a site spends unreacted is counted, so a rate can exceed that step's. A layer's group that leaves as a molecule counts as lost only once it's in the gas. An H atom that splits off an arriving molecule on a metal is assumed not to return. The rate includes the wait for a molecule, so it can't exceed the collisions, and methods that all reach that limit may still differ on the barrier. Tunnelling, other conformers and a weakly bound molecule's free gliding are left out, so the spread isn't the whole error. These are single steps on an ideal face, and not rates of growth.", "celsius": [150, 250, 350], "pressures_Pa": {"precursor": 10, "inhibitor": 100, "co-reactant": 100}}, "surfaces": {"TiN(100)": {"is": "bare TiN(100)", "work_function_eV": {"r²SCAN+rVV10": 2.79}}, "SiO₂": {"is": "amorphous SiO₂ with 4.1 OH per nm²", "note": "This is one patch of 1.5 nm² of one glass, whose sites differ from each other and from other patches'. It has strained small rings, and hollows about 5 Å deep.", "slab's_band_edges_from_the_vacuum_eV": {"r²SCAN+rVV10": {"highest_filled": -8.15, "lowest_empty": -1.93}, "HSE06-D3(BJ)": {"highest_filled": -9.09, "lowest_empty": -1.75}}}}, "precursor_on_the_clean_surfaces": {"TiN(100)": {"cell": "1.16 nm², 104 atoms before the gas, 3×3 k-points and 540 eV", "whole_molecule": {"held_by": "1 bond between its N and the face's Ti and 3 bonds between its O and the face's Ti", "shortest_distances_Å": {"its N to the face's Ti": 1.99, "its O to the face's Ti": 2.03}, "its_most_stretched_bond": "N–O, by 11%", "bader_charge_of_the_bound_molecule_e": -1.47, "binding_energy_eV": {"r²SCAN+rVV10": -2.95, "rev-vdW-DF2": -2.28, "optB88-vdW": -2.58, "spread": "0.67 eV (23%)"}, "vibrations": "calculated", "desorption": {"log10_prefactor_per_second_at_250_C": 20.6, "log10_rate_constant_per_second": {"r²SCAN+rVV10": [-14.1, -7.4, -2.9], "rev-vdW-DF2": [-6.1, -0.9, 2.5], "optB88-vdW": [-9.7, -3.9, 0.1], "spread": [8.0, 6.5, 5.4]}}}, "fastest_reaction_by_r²SCAN+rVV10_at_250_C": {"equation": "Mo(MeCp)(CO)₂(NO) → O* + C₈H₇MoNO₂*", "doubts": ["Some of these results are doubtful; see the notes after them."], "sort": "scission of its N–O bond", "lengths_at_its_top_Å": {"N–O, parting": 1.73}, "bader_charge_of_the_gas's_atoms_at_its_end_e": -2.4, "reaction_energy_eV": {"r²SCAN+rVV10": -4.46, "rev-vdW-DF2": -3.53, "optB88-vdW": -3.98, "spread": "0.93 eV (21%)"}, "vibrations": "calculated", "log10_prefactor_per_second_at_250_C": 13.2, "notes_on_the_results": {"doubts": ["Its reaction energy is that of a lower form of the product, to which no way was calculated."]}}, "other_reactions": [{"equation": "Mo(MeCp)(CO)₂(NO) → Mo(MeCp)(CO)(NO)* + CO*", "no_result": "DFT followed it, but its top, its product or its rate was unsound, so its values are left out. As calculated it wasn't clearly faster than those that are given, though it might be."}, {"equation": "Mo(MeCp)(CO)₂(NO) → Mo(MeCp)(CO)₂* + NO*", "doubts": ["Some of these results are doubtful; see the notes after them."], "r²SCAN+rVV10": {"reaction_energy_eV": -2.35}, "notes_on_the_results": {"doubts": ["At 250 °C its product mostly falls back.", "Its reaction energy is that of a lower form of the product, to which no way was calculated."]}}]}, "SiO₂": {"cell": "1.45 nm², 101 atoms before the gas, 1×1 k-points and 540 eV", "doubts": ["Some of these results are doubtful; see the notes after them."], "whole_molecule": {"held_by": "2 hydrogen bonds between its O and the face's H", "shortest_distances_Å": {"its O to the face's H": 1.76}, "its_most_stretched_bond": "N–O, by 3%", "bader_charge_of_the_bound_molecule_e": 0.03, "binding_energy_eV": {"r²SCAN+rVV10": -1.17, "rev-vdW-DF2": -1.04, "optB88-vdW": -1.4, "HSE06-D3(BJ)": -1.32, "ωB97M-V": -1.34, "spread": "0.36 eV (31%)"}, "vibrations": "calculated", "desorption": {"log10_prefactor_per_second_at_250_C": 19.3, "log10_rate_constant_per_second": {"r²SCAN+rVV10": [6.5, 9.0, 10.6], "rev-vdW-DF2": [8.1, 10.2, 11.7], "optB88-vdW": [3.7, 6.7, 8.7], "HSE06-D3(BJ)": [4.7, 7.5, 9.4], "ωB97M-V": [4.5, 7.3, 9.2], "spread": [4.4, 3.5, 3.0]}}}, "fastest_reaction_by_r²SCAN+rVV10_at_250_C": {"equation": "O–H* + Mo(MeCp)(CO)₂(NO) → O–Mo(CO)₂(NO)* + MeCpH", "sort": "exchange of its MeCp with the face's O–H", "lengths_at_its_top_Å": {"O–H, parting": 0.98, "H–C, forming": 1.93, "Mo–O, forming": 2.52}, "reaction_energy_with_the_by_product_in_the_gas_eV": {"r²SCAN+rVV10": 0.56, "rev-vdW-DF2": 0.67, "optB88-vdW": 0.36, "HSE06-D3(BJ)": 0.55, "ωB97M-V": 0.63, "spread": "0.31 eV (55%)"}, "desorption_barrier_of_the_by_product_eV": {"r²SCAN+rVV10": 1.0, "rev-vdW-DF2": 0.9, "optB88-vdW": 1.02, "HSE06-D3(BJ)": 0.94, "ωB97M-V": 1.04, "spread": "0.14 eV (14%)"}, "vibrations": "calculated", "log10_prefactor_per_second_at_250_C": 14.2}, "other_reactions": [{"equation": "Mo(MeCp)(CO)₂(NO) → Mo(MeCp)(CO)(NO)* + CO", "doubts": ["Some of these results are doubtful; see the notes after them."], "r²SCAN+rVV10": {"reaction_energy_with_the_by_product_in_the_gas_eV": 0.7}, "notes_on_the_results": {"doubts": ["Another proposed path, which might be lower, came to nothing in DFT."]}}], "notes_on_the_results": {"doubts": ["D3's coefficients for Mo switch near these structures, by a step of about 0.09 eV for each such atom, so HSE06-D3(BJ)'s values are less sure."]}}}, "inhibitor_on_the_clean_surfaces": {"TiN(100)": {"cell": "1.16 nm², 104 atoms before the gas, 3×3 k-points and 510 eV", "whole_molecule": {"held_by": "1 bond between its N and the face's Ti", "shortest_distances_Å": {"its N to the face's Ti": 2.53}, "its_most_stretched_bond": "Si–N, by 3%", "bader_charge_of_the_bound_molecule_e": -0.07, "binding_energy_eV": {"r²SCAN+rVV10": -1.21, "rev-vdW-DF2": -0.98, "optB88-vdW": -1.16, "spread": "0.23 eV (19%)"}, "vibrations": "calculated", "desorption": {"log10_prefactor_per_second_at_250_C": 19.3, "log10_rate_constant_per_second": {"r²SCAN+rVV10": [6.1, 8.7, 10.4], "rev-vdW-DF2": [8.9, 10.9, 12.2], "optB88-vdW": [6.8, 9.2, 10.8], "spread": [2.8, 2.2, 1.8]}}}, "fastest_reaction_by_r²SCAN+rVV10_at_250_C": {"equation": "SiMe₃(NMe₂) → C₅H₁₄NSi* + H*, by C–H scission, on the face's metal atoms", "doubts": ["Some of these results are doubtful; see the notes after them."], "sort": "scission of one of its C–H bonds on the face's metal atoms", "lengths_at_its_top_Å": {"C–H, parting": 1.67}, "bader_charge_of_the_gas's_atoms_at_its_end_e": -1.1, "vibrations": "calculated", "log10_prefactor_per_second_at_250_C": 12.3, "notes_on_the_results": {"doubts": ["By r²SCAN+rVV10 at 250 °C its H could return within a second, so its rate holds only if that H is carried off."]}}, "other_reactions": [{"equation": "SiMe₃(NMe₂) → C₅H₁₄NSi* + H*, by C–H scission, with the H going to the face's N", "notes_on_the_results": {"doubts": ["At 250 °C its product mostly falls back."]}}, {"equation": "SiMe₃(NMe₂) → SiMe₃* + NMe₂*", "notes_on_the_results": {"doubts": ["At 250 °C its product mostly falls back."]}}]}, "SiO₂": {"cell": "1.45 nm², 101 atoms before the gas, 1×1 k-points and 540 eV", "whole_molecule": {"held_by": "1 hydrogen bond between its N and the face's H", "shortest_distances_Å": {"its N to the face's H": 1.61}, "its_most_stretched_bond": "Si–N, by 3%", "bader_charge_of_the_bound_molecule_e": 0.12, "binding_energy_eV": {"r²SCAN+rVV10": -1.08, "rev-vdW-DF2": -1.06, "optB88-vdW": -1.3, "HSE06-D3(BJ)": -1.18, "ωB97M-V": -1.06, "spread": "0.24 eV (22%)"}, "vibrations": "calculated", "desorption": {"log10_prefactor_per_second_at_250_C": 18.4, "log10_rate_constant_per_second": {"r²SCAN+rVV10": [6.5, 8.8, 10.3], "rev-vdW-DF2": [6.8, 9.0, 10.5], "optB88-vdW": [4.0, 6.7, 8.6], "HSE06-D3(BJ)": [5.4, 7.9, 9.6], "ωB97M-V": [6.9, 9.1, 10.6], "spread": [2.9, 2.4, 2.0]}}}, "fastest_reaction_by_r²SCAN+rVV10_at_250_C": {"equation": "O–H* + SiMe₃(NMe₂) → O–SiMe₃* + HNMe₂", "doubts": ["Some of these results are doubtful; see the notes after them."], "sort": "exchange of its NMe₂ with the face's O–H", "lengths_at_its_top_Å": {"O–H, parting": 2.16, "H–N, forming": 1.02, "Si–O, forming": 1.93}, "reaction_energy_with_the_by_product_in_the_gas_eV": {"r²SCAN+rVV10": -0.99, "rev-vdW-DF2": -0.92, "optB88-vdW": -1.02, "HSE06-D3(BJ)": -1.01, "ωB97M-V": -1.0, "spread": "0.10 eV (10%)"}, "desorption_barrier_of_the_by_product_eV": {"r²SCAN+rVV10": 0.51, "rev-vdW-DF2": 0.47, "optB88-vdW": 0.66, "HSE06-D3(BJ)": 0.54, "ωB97M-V": 0.54, "spread": "0.19 eV (37%)"}, "vibrations": "calculated", "log10_prefactor_per_second_at_250_C": 12.1, "notes_on_the_results": {"doubts": ["An approximate top stands in for its transition state, so its rate is rough.", "Its top is a saddle that a separate search of ours found, and wasn't converged again here."]}}}}, "inhibitor_layers": {"TiN(100)": {"form": "a layer of SiC₅H₁₄N from SiMe₃(NMe₂), held by C–Ti and N–Ti bonds (SiMe₃(NMe₂) → SiC₅H₁₄N* + ½ H₂)", "doubts": ["Some of these results are doubtful; see the notes after them."], "molecules_in_the_cell": 4, "molecules_per_nm2": 2.2, "height_Å": 5.5, "bonds_to_the_face": {"C–Ti": {"for_each_molecule": 1.0, "mean_Å": 2.22}, "N–Ti": {"for_each_molecule": 1.0, "mean_Å": 2.41}}, "share_of_the_face_hidden_from_above": 0.92, "widest_opening_from_above_Å": 1.5, "widest_opening_with_one_missing_Å": 5.3, "energy_of_adding_the_first_eV": {"r²SCAN+rVV10": -0.99, "rev-vdW-DF2": -0.67, "optB88-vdW": -0.88, "spread": "0.32 eV (32%)"}, "notes_on_the_results": {"doubts": ["By r²SCAN+rVV10 this form wouldn't be taken up in 100 s at 100 Pa and then stay for a second, between 100 and 300 °C, so the layer may not form.", "The program warned of the cell with 1 molecule (density in vacuum).", "The program warned of the cell with 2 molecules (density in vacuum).", "The program warned of the cell with 3 molecules (density in vacuum).", "The program warned of the cell with 4 molecules (density in vacuum).", "The program warned of the cell with 5 molecules (density in vacuum).", "The program warned of the layer with a hole (density in vacuum)."]}}, "SiO₂": {"form": "a layer of SiC₃H₉ from SiMe₃(NMe₂), held by Si–O bonds, in place of some of the face's H (SiMe₃(NMe₂) + H* → SiC₃H₉* + C₂H₇N)", "molecules_in_the_cell": 4, "molecules_per_nm2": 2.8, "height_Å": 3.1, "bonds_to_the_face": {"Si–O": {"for_each_molecule": 1.0, "mean_Å": 1.67}}, "share_of_the_face_hidden_from_above": 0.79, "widest_opening_from_above_Å": 3.2, "widest_opening_with_one_missing_Å": 5.1, "face's_protons_left_in_the_cell": {"O–H": 2}, "energy_of_adding_the_first_eV": {"r²SCAN+rVV10": -1.06, "rev-vdW-DF2": -0.97, "optB88-vdW": -1.11, "HSE06-D3(BJ)": -1.12, "ωB97M-V": -1.06, "spread": "0.15 eV (14%)"}, "loss_by_heat": {"equation": "C₃H₉OSi* + H* → C₃H₁₀OSi", "doubts": ["Some of these results are doubtful; see the notes after them."], "reaction_energy_with_the_by_product_in_the_gas_eV": {"r²SCAN+rVV10": 2.16, "rev-vdW-DF2": 1.95, "optB88-vdW": 2.21, "HSE06-D3(BJ)": 2.31, "ωB97M-V": 2.17, "spread": "0.36 eV (17%)"}, "vibrations": "calculated and estimated", "log10_rate_per_molecule_per_second": {"r²SCAN+rVV10": [-5.6, -1.4, 1.1], "rev-vdW-DF2": [-3.7, -0.4, 1.9], "optB88-vdW": [-6.0, -1.5, 1.2], "HSE06-D3(BJ)": [-7.2, -2.5, 0.2], "ωB97M-V": [-5.7, -1.7, 0.8], "spread": [3.5, 2.1, 1.7]}, "notes_on_the_results": {"doubts": ["Its top has no imaginary vibration among the atoms that were moved, so it's very flat, or needs more of the face to move.", "A path with a saddle 0.28 eV lower was passed over, for its poorer product or its other stages.", "The step C₃H₉OSi* + H* → C₃H₁₀OSi uses up a cell's 2 remaining acidic H, so by itself it can take at most 2 of its 4 molecules, and only thins the layer.", "The layer is crowded, in that its weakest molecule gains 0.4 eV less than a lone one in r²SCAN+rVV10. Any one molecule's loss can relieve that, so a fast loss may only thin the layer."]}}, "loss_by_H₂": {"equation": "C₃H₉Si* + H₂ → C₃H₁₀Si + H*", "doubts": ["Some of these results are doubtful; see the notes after them."], "reaction_energy_with_the_by_product_in_the_gas_eV": {"rev-vdW-DF2": 1.13, "optB88-vdW": 1.4, "HSE06-D3(BJ)": 1.21, "ωB97M-V": 1.29}, "vibrations": "calculated", "log10_rate_per_molecule_per_second": {"rev-vdW-DF2": [-24.9, -19.4, -15.7], "optB88-vdW": [-25.6, -20.0, -16.1], "HSE06-D3(BJ)": [-25.7, -16.2], "ωB97M-V": [-27.4, -21.4, -17.4]}, "notes_on_the_results": {"doubts": ["The layer is crowded, in that its weakest molecule gains 0.4 eV less than a lone one in r²SCAN+rVV10. Any one molecule's loss can relieve that, so a fast loss may only thin the layer."]}}}}, "precursor_on_a_full_layer": {"TiN(100)": "It wasn't calculated, since this layer isn't shown to stay at any of these temperatures, by any of the methods.", "SiO₂": {"note": "These take the layer as given, though r²SCAN+rVV10 doesn't show it to stay at 350 °C.", "cell": "1.45 nm², with 149 atoms in the slab and its layer, 1×1 k-points and a cutoff of 540 eV", "doubts": ["Some of these results are doubtful; see the notes after them."], "whole_molecule": {"held_by": "no bond or hydrogen bond, going by distances", "shortest_distances_Å": {"its H to an inhibitor's H": 2.17}, "height_of_its_Mo_above_the_undisturbed_layer's_highest_heavy_atom_Å": 2.1, "bader_charge_of_the_bound_molecule_e": -0.01, "binding_energy_eV": {"r²SCAN+rVV10": -0.57, "rev-vdW-DF2": -0.5, "optB88-vdW": -0.77, "HSE06-D3(BJ)": -0.65, "ωB97M-V": -0.67, "spread": "0.27 eV (47%)"}, "vibrations": "estimated", "desorption": {"log10_rate_constant_per_second": {"r²SCAN+rVV10": [12.5, "at once", "at once"], "rev-vdW-DF2": ["at once", "at once", "at once"], "optB88-vdW": [10.1, 11.6, 12.6], "HSE06-D3(BJ)": [11.5, 12.8, "at once"], "ωB97M-V": [11.2, 12.5, "at once"]}}}, "fastest_reaction_by_r²SCAN+rVV10_at_250_C": {"equation": "Mo(MeCp)(CO)₂(NO) → Mo(MeCp)(CO)(NO)* + CO", "sort": "loss of its CO to the gas", "lengths_at_its_top_Å": {"Mo–C, parting": 3.19, "Mo–O, forming": 2.46}, "reaction_energy_with_the_by_product_in_the_gas_eV": {"r²SCAN+rVV10": 1.62, "rev-vdW-DF2": 1.88, "optB88-vdW": 1.44, "HSE06-D3(BJ)": 1.63, "ωB97M-V": 0.96, "spread": "0.92 eV (57%)"}, "desorption_barrier_of_the_by_product_eV": {"r²SCAN+rVV10": 0.13, "rev-vdW-DF2": 0.12, "optB88-vdW": 0.17, "HSE06-D3(BJ)": 0.14, "ωB97M-V": 0.14, "spread": "0.05 eV (38%)"}, "vibrations": "estimated", "log10_prefactor_per_second_at_250_C": 11.3}, "notes_on_the_results": {"doubts": ["D3's coefficients for Mo switch near these structures, by a step of about 0.11 eV for each such atom, so HSE06-D3(BJ)'s values are less sure."]}}}, "precursor_on_a_layer_with_one_molecule_missing": {"TiN(100)": "It wasn't calculated, since this layer isn't shown to stay at any of these temperatures, by any of the methods.", "SiO₂": {"note": "These take the layer as given, though r²SCAN+rVV10 doesn't show it to stay at 350 °C.", "cell": "1.45 nm², with 137 atoms in the slab and its layer, 1×1 k-points and a cutoff of 540 eV", "doubts": ["Some of these results are doubtful; see the notes after them."], "whole_molecule": {"held_by": "no bond or hydrogen bond, going by distances", "shortest_distances_Å": {"its H to the face's O": 2.41}, "height_of_its_Mo_above_the_undisturbed_layer's_highest_heavy_atom_Å": 1.1, "bader_charge_of_the_bound_molecule_e": -0.01, "binding_energy_eV": {"r²SCAN+rVV10": -0.72, "rev-vdW-DF2": -0.66, "optB88-vdW": -0.95, "HSE06-D3(BJ)": -0.8, "ωB97M-V": -0.79, "spread": "0.29 eV (40%)"}, "vibrations": "estimated", "desorption": {"log10_prefactor_per_second_at_250_C": 17.9, "log10_rate_constant_per_second": {"r²SCAN+rVV10": [10.7, 12.1, 13.0], "rev-vdW-DF2": [11.4, 12.7, "at once"], "optB88-vdW": [7.9, 9.8, 11.1], "HSE06-D3(BJ)": [9.7, 11.3, 12.3], "ωB97M-V": [9.9, 11.4, 12.4], "spread": [3.5, 2.9, null]}}}, "other_reactions": [{"equation": "Mo(MeCp)(CO)₂(NO) → Mo(MeCp)(CO)(NO)* + CO", "doubts": ["Some of these results are doubtful; see the notes after them."], "r²SCAN+rVV10": {"reaction_energy_with_the_by_product_in_the_gas_eV": 1.11}, "notes_on_the_results": {"doubts": ["Its saddle wasn't followed down to the reactants and the products."]}}, {"equation": "O–[C₃H₉Si]* + Mo(MeCp)(CO)₂(NO) → O–Mo(CO)₂(NO)* + [C₃H₉Si]MeCp, where the inhibitor's group is in square brackets", "doubts": ["Its way in between the inhibitors wasn't followed all the way from the gas, and may have a higher point.", "Some of these results are doubtful; see the notes after them."], "r²SCAN+rVV10": {"reaction_energy_with_the_by_product_in_the_gas_eV": 2.57}, "notes_on_the_results": {"doubts": ["Its saddle wasn't followed down to the reactants and the products."]}}], "notes_on_the_results": {"doubts": ["D3's coefficients for Mo switch near these structures, by a step of about 0.11 eV for each such atom, so HSE06-D3(BJ)'s values are less sure."]}}}, "comparison": {"about": "These are calculated steps on ideal slabs, and no forecast of whether or where a film grows, even where the methods agree. A rule that we built on such steps called 22 of 50 published cases of selective deposition rightly (44%), where always saying “no selectivity” gets 25. What follows comes from the same states as the rates above. The precursor's uptake is how often an empty site gains it for at least a second. Where the bound molecule stays that long, every collision is assumed to count, less any that a calculated saddle before that state turns back. Otherwise it's the collisions times the chance of its likeliest reaction that leaves its central atom there. It has a range where a product can fall back or carry that atom off, or where the whole molecule, if it ignored its neighbours, would fill most sites but leaves within a second, as the further step that uses that state up takes a second or no time. Where r²SCAN+rVV10 has a by-product leave within that second, its calculated exit is the further step, and gives no range. By our own criterion the inhibitor stays where a lone molecule takes the layer's form within 100 s at 100 Pa, and then can't return to the gas within a second. A form that loses an H to a metal, or an acidic one to a bare metallic nitride's N or a metal's adsorbed O (whose hop to the metal is assumed), stays instead unless it's over 0.2 eV uphill in free energy, with that H adsorbed or gone as H₂ at 0.1 Pa, and always where we lack the H's energy. The layer is then taken to be complete, unless heat removes one of its molecules, or takes one over the top of a scission on a metal (other than a β hydrogen's), within a second, which may only thin it, and the precursor then has no rate. Nor has it where a form that wouldn't last crosses such a top, or loses one of two fragments other than H, sooner than it returns to the gas. Otherwise, where no form stays the surface is taken to be clean, though a few molecules may still break there, and where only another form does, whose layer wasn't calculated, the precursor has no rate. A layer is full by our own cut-off on what a further molecule gains, and a missing molecule's site is as it was before the inhibitor came. Further bonds, cross-links and reactions of a molecule's leftover ligands are left out, and only a few sorts of loss were searched. A form that has given off a by-product is assumed not to return, though on a hydroxylated oxide it might, by taking a neighbouring OH's proton.", "the_inhibitor's_fate": {"TiN(100)": {"r²SCAN+rVV10": ["reacts too slowly to stay", "reacts too slowly to stay", "reacts too slowly to stay"], "rev-vdW-DF2": ["reacts too slowly to stay", "reacts too slowly to stay", "reacts too slowly to stay"], "optB88-vdW": ["reacts too slowly to stay", "reacts too slowly to stay", "reacts too slowly to stay"]}, "SiO₂": {"r²SCAN+rVV10": ["stays", "stays", "is thinned by heat"], "rev-vdW-DF2": ["stays", "stays", "is thinned by heat"], "optB88-vdW": ["stays", "stays", "is thinned by heat"], "HSE06-D3(BJ)": ["stays", "stays", "is thinned by heat"], "ωB97M-V": ["stays", "stays", "is thinned by heat"]}}, "log10_of_the_precursor's_uptake_on_TiN(100)_over_that_on_SiO₂": {"without the inhibitor": {"r²SCAN+rVV10": [13.4, 11.8, 10.7], "rev-vdW-DF2": [15.3, 13.4, 12.0], "optB88-vdW": ["0.0 to 11.1", 9.9, 9.1], "spread": [15.3, 3.5, 2.9]}}, "at_250_C": {"the inhibitor": "By r²SCAN+rVV10, on TiN(100) the inhibitor reacts too slowly to stay, and on SiO₂ it stays. On TiN(100) the inhibitor would react in about 10^4.5 s, so a longer dose or a slightly lower barrier would leave some of it. On SiO₂ the inhibitor's own barrier is rough, as its top is no saddle. On SiO₂ heat removes a better-held molecule of the layer in very roughly 10^1 s (C₃H₉OSi* + H* → C₃H₁₀OSi, +2.2 eV), but that uses up the acidic H, and so only thins it. What that leaves can differ from the calculated gap. On SiO₂ one more molecule would still lower the free energy, by about 0.5 eV. On SiO₂ our full layer is denser than most measured trimethylsilyl layers on silica, so a real one may block far less.", "without the inhibitor": "By r²SCAN+rVV10, on TiN(100) the precursor binds by 3.0 eV and stays, and is assumed to be taken up at every collision, which is an upper limit, as any barrier on its way in is left out. On SiO₂ the precursor is taken up by reacting (O–H* + Mo(MeCp)(CO)₂(NO) → O–Mo(CO)₂(NO)* + MeCpH), at about 10^-8 s⁻¹. Its calculated uptake is at least tenfold faster on TiN(100) by all 3 methods."}}}